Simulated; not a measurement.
{"formula": "BaZnCr2O8", "space_group": "R-3", "property": "Seebeck coefficient against doping and temperature", "of": {"carriers": "electrons"}, "method": {"name": "Boltzmann equation at a constant relaxation time, on r²SCAN's bands with spin–orbit coupling", "program": "The DFT code and BoltzTraP2 26.3.1", "known_error": "In our only tests with gaps over 1 eV in r²SCAN, on three oxides and TiCoSb, whose gaps reach 2.2 eV, it fell short of all 14 measured coefficients, typically by a third."}, "notes": ["BoltzTraP2 interpolated the bands from 147 k-points that symmetry leaves distinct, and misses further points near the edges by about 2 meV.", "Each mass is that of one parabolic band with as many electrons and the same conductivity or Seebeck coefficient.", "The values without an axis are for grains of all orientations side by side.", "While one sign of carrier conducts, the coefficient depends on how the relaxation time changes with energy, and not on its length. The second set of values has scattering in proportion to the density of states, which in doped crystals missed measurements by more, nearly always falling short, and sometimes had the wrong sign.", "Doping only moves the Fermi level in the static crystal's bands, which is crude at 10²¹ per cm³. Phonon drag and polarons are left out, and whether the crystal can be so doped or so heated isn't calculated.", "The remaining notes are on the crystal's structure and ground state.", "In a chromate or an alkali metal's vanadate, the gap in r²SCAN can be too wide, as four were by 15 to 23% in our tests."], "caution": "Some of these results are doubtful; see the notes after them.", "structure": {"cell": {"a": 5.033, "c": 21.864}, "sites": [["Ba", "3a", 0, 0, 0], ["Zn", "3b", 0, 0, 0.5], ["Cr", "6c", 0, 0, 0.2437], ["O", "6c", 0, 0, 0.3188], ["O", "18f", 0.0143, 0.3613, 0.8889]], "relaxed_in": "r²SCAN", "starting_structure": "a calculated one from the Alexandria database"}, "values": {"net_doping_per_cm3": [1e+18, 1e+19, 1e+20, 1e+21], "seebeck_coefficient_microvolt_per_K": {"300 K": [-761, -563, -364, -167], "600 K": [-817, -618, -420, -221], "900 K": [-850, -652, -453, -255]}, "seebeck_coefficient_with_scattering_by_density_of_states_microvolt_per_K": {"300 K": [-738, -540, -342, -144], "600 K": [-793, -594, -396, -197], "900 K": [-826, -628, -430, -230]}, "seebeck_coefficient_by_axis_microvolt_per_K": {"a": {"300 K": [-756, -557, -359, -160], "600 K": [-804, -606, -407, -207], "900 K": [-835, -636, -438, -238]}, "c": {"300 K": [-864, -665, -466, -263], "600 K": [-911, -713, -514, -313], "900 K": [-923, -725, -526, -326]}}, "conductivity_over_relaxation_time_1e18_per_ohm_m_s": {"300 K": [0.0046, 0.046, 0.46, 4.2], "600 K": [0.003, 0.03, 0.3, 2.8], "900 K": [0.002, 0.02, 0.2, 1.9]}, "conductivity_over_relaxation_time_by_axis_1e18_per_ohm_m_s": {"a": {"300 K": [0.0065, 0.065, 0.65, 5.9], "600 K": [0.004, 0.04, 0.39, 3.6], "900 K": [0.0025, 0.025, 0.25, 2.3]}, "c": {"300 K": [0.00071, 0.0071, 0.072, 0.84], "600 K": [0.001, 0.01, 0.11, 1.1], "900 K": [0.0011, 0.011, 0.11, 1.1]}}, "fermi_level_above_the_conduction_band_bottom_eV": {"300 K": [-0.18, -0.12, -0.06, 0.01], "600 K": [-0.41, -0.29, -0.17, -0.04], "900 K": [-0.66, -0.48, -0.3, -0.12]}, "conductivity_mass_in_electron_masses": {"300 K": [6.1, 6.1, 6.2, 6.7], "600 K": [9.4, 9.4, 9.5, 10], "900 K": [14, 14, 14, 15]}, "seebeck_mass_in_electron_masses": {"300 K": [8.0, 7.9, 7.9, 7.1], "600 K": [6.1, 6.1, 6.1, 5.8], "900 K": [5.3, 5.3, 5.3, 5.1]}, "highest_power_factor_over_relaxation_time_1e10_W_per_m_K2_s": {"300 K": 12, "600 K": 14, "900 K": 12}, "doping_at_that_power_factor_per_cm3": {"300 K": 8e+20, "600 K": 1e+21, "900 K": 1e+21}, "seebeck_coefficient_at_that_power_factor_microvolt_per_K": {"300 K": -183, "600 K": -221, "900 K": -255}, "gap_of_these_bands_eV": 2.91}, "ground_state": {"method": "r²SCAN", "program": "dft", "energy_above_hull_meV_per_atom": 29, "magnetic_order": "none"}, "notes_on_the_results": {"notes": ["The electrons are so heavy that they may hop rather than move in bands, which the calculation assumes.", "The bands have a gap of 2.91 eV, against a gap of 2.91 eV without spin–orbit coupling.", "Within 0.3 eV of their bottom, the conduction bands have minima at a point near k = (0.65, −0.33, 0.6) (2 valleys), at the zone-boundary point k = (0, 0.5, 1) (3 valleys, 0.14 eV higher) and at the zone-boundary point k = (0, 0, 1.5) (one valley, 0.18 eV higher). Here k is in the reciprocal axes of the conventional cell. Valleys with a barrier of under 15 meV between them count as one.", "The highest power factor is sought among the dopings of 10¹⁷ to 10²¹ per cm³ that give the coefficient the carriers' own sign, and leave the Fermi level within 0.5 eV of the gap. At 600 and 900 K it is still rising at one of those limits."]}, "run_times": {"this_property": ["r²SCAN+SOC single point with band energies, 2 runs (12 atoms, 81 k-points): 14 s (bands at 46 k-points) and 25 s (bands at 141 k-points) on 16 vCPUs.", "BoltzTraP2, band interpolation and Boltzmann transport (12 atoms, 12 bands, 147 irreducible k-points): 7 s on 4 vCPUs (AMD EPYC).", "BoltzTraP2, band interpolation and search for valleys (12 atoms, 12 bands, 147 irreducible k-points): 3 s on 4 vCPUs (AMD EPYC).", "Together these used 11 vCPU-minutes."]}}